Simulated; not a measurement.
{"formula": "RbAgRuCl6", "space_group": "C2", "property": "Mössbauer parameters", "of": {"nucleus": "99Ru"}, "method": {"name": "r²SCAN+rVV10", "program": "dft", "known_error": "In our tests its isomer shifts missed 11 measured ones by 0.06 mm/s on average, of a range of 1.9."}, "notes": ["The parameters are for atoms at rest. Velocities are for the γ ray of 89.4 keV. The coupling is eQVzz, for the excited level's tabulated quadrupole moment Q of +231 mb (Stone, IAEA, INDC(NDS)-0833, 2021).", "The hyperfine field rests on the calculated magnetic order, leaves out its orbital and dipolar parts, which can be as large, and isn't given as a value. In our tests on two oxides, with parallel spins, it was 0.9 and 2.9 times the measured one.", "The isomer shift is against Ru metal, from the density at the nucleus by a straight line that is fitted to the measured shifts of 11 sites. Four of those are complex ions, which we calculated in salts of our own choice. We haven't compared this nucleus's calculated couplings with measured ones.", "The gradients are those of the magnetic state, whose order, uneven filling of the orbitals or slight distortion can give a site a gradient or an asymmetry that the structure's symmetry forbids.", "The gradient at Ru depends on how its open d shell is filled, which spin–orbit coupling, left out here, can change. In our tests on four salts of Fe with nearly degenerate d orbitals, the splittings were mostly 1.6 to 3 times too large.", "Where the asymmetry is near 1, the signs and Vzz's axis say little.", "The remaining notes are on the crystal's structure and ground state.", "Without a U, the gap in r²SCAN+rVV10 of a compound with moments on an open d shell can be several times too narrow.", "r²SCAN+rVV10 can choose the wrong magnetic order, or give one to a crystal that really has none."], "caution": "The crystal's structure or ground state is in some doubt; see the notes after the results.", "structure": {"cell": {"a": 13.304, "b": 11.274, "c": 6.898, "beta": 107.69}, "sites": [["Rb", "2a", 0, 0, 0], ["Rb", "2b", 0, 0.429, 0.5], ["Ag", "4c", 0.2416, 0.6269, 0.2034], ["Ru", "4c", 0.2478, 0.224, 0.2591], ["Cl", "4c", 0.1181, 0.1671, 0.4125], ["Cl", "4c", 0.1199, 0.2499, 0.942], ["Cl", "4c", 0.1221, 0.6971, 0.432], ["Cl", "4c", 0.1236, 0.7731, 0.8943], ["Cl", "4c", 0.2229, 0.4179, 0.3445], ["Cl", "4c", 0.2359, 0.5262, 0.8327]], "relaxed_in": "r²SCAN+rVV10", "starting_structure": "a calculated one from the Alexandria database"}, "values": {"sites": {"Ru": {"isomer_shift_mm_per_s": -0.41, "quadrupole_coupling_mm_per_s": 1.31, "Vzz_1e21_V_per_m2": 16.9, "asymmetry": 0.86, "Vzz_axis": "at 46° to its shortest bond (to Cl)", "contact_hyperfine_field_T": null}}}, "ground_state": {"method": "r²SCAN+rVV10", "program": "dft", "energy_above_hull_meV_per_atom": 56, "magnetic_order": "ferromagnetic", "kind_of_order_is_decided_in_this_method": false}, "notes_on_the_results": {"notes": ["At Ru the calculation gives a contact hyperfine field of −30.4 T, counted as positive along the crystal's net spin moment.", "By Löwdin's projections, Ru's d orbitals hold 6.58 electrons, and dxy + dx²−y² − (dxz + dyz)/2 − dz² is +0.49, with z along the axis of Vzz. These counts move charge from anions to cations, so they compare only between sites with like neighbours, and to about 0.03 electron. A positive imbalance makes Vzz more positive, but uneven p orbitals, which aren't counted, often outweigh it.", "The remaining notes are on the crystal's structure and ground state.", "The crystal's relaxation began in space group P312 with 9 atoms in the primitive cell, and didn't keep that symmetry.", "The magnetic order is undecided, since an order that lay near or below parallel spins in rougher runs has no final run on this structure.", "The ground state leaves out spin–orbit coupling, which is strong on Ru, and can change or remove the moments, and with them the order and any gap."]}, "run_times": {"this_property": ["r²SCAN+rVV10 single point with electric field gradients (36 atoms, 48 k-points, spin-polarised): 4.2 min on 16 vCPUs (Intel Xeon).", "r²SCAN+rVV10 single point (36 atoms, 48 k-points, spin-polarised): 4.8 min on 16 vCPUs (Intel Xeon).", "Together these used 2.4 vCPU-hours."]}}